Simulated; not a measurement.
{"formula": "Ti2Mn2RuIrSi2", "space_group": "P-4m2", "property": "Bader charges", "method": {"name": "r²SCAN, with Bader's analysis of the density", "program": "our DFT code", "known_error": "In our tests on over 100 crystals, our DFT code's and VASP's mean charges of an element differed by 0.01 e in the median, and by about 0.3 e at most, in perchlorates, where our DFT code's match a calculation with all the electrons."}, "notes": ["Sites are numbered by element in the order of the structure's list, and are given only where an element's atoms differ by 0.05 e or more.", "A Bader charge is not an oxidation state: in a salt it's usually smaller, and in an alloy it also counts how the atoms share the space.", "Our own script averages the atoms' charges, and gives any maximum of the density on a bond between two like atoms of a non-metal or metalloid to those atoms.", "Electrons between the atoms, as in an electride, count as an atom's unless the density has a maximum there.", "The values leave out spin–orbit coupling.", "The remaining notes are on the crystal's structure and ground state.", "r²SCAN can give a metal moments that are too large, or that the real one lacks, and can choose the wrong order."], "structure": {"cell": {"a": 4.154, "c": 5.865}, "sites": [["Ti", "2g", 0, 0.5, 0.2452], ["Mn", "1a", 0, 0, 0], ["Mn", "1c", 0.5, 0.5, 0.5], ["Ru", "1b", 0.5, 0.5, 0], ["Ir", "1d", 0, 0, 0.5], ["Si", "2g", 0, 0.5, 0.7546]], "relaxed_in": "r²SCAN", "starting_structure": "a calculated one from the Open Quantum Materials Database"}, "values": {"mean_charges_e": {"Ti": 1.39, "Mn": -0.03, "Ru": -1.21, "Ir": -1.77, "Si": 0.13}, "charges_of_unlike_sites_e": {"Mn1": -0.08, "Mn2": 0.02}, "mean_basin_volumes_Å3": {"Ti": 8.5, "Mn": 11.6, "Ru": 17.0, "Ir": 19.7, "Si": 12.1}}, "ground_state": {"method": "r²SCAN", "program": "our DFT code", "energy_above_hull_meV_per_atom": 103, "magnetic_order": "ferromagnetic"}, "run_times": {"this_property": ["Our DFT code, r²SCAN single point with Bader charges (8 atoms, 864 k-points, spin-polarised): 2.2 min on 4 vCPUs (AMD EPYC)."]}}